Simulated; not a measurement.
{"formula": "Ni2Rh2IrPt2", "space_group": "C2/m", "property": "relaxed structure and formation energy", "method": {"name": "r²SCAN", "program": "dft", "known_error": "On magnetic metals in our tests, it missed measured formation enthalpies by 0.08 eV per atom and volumes by 2% on average. Its competing phases and elements may have used any of our builds. Put on one zero, their energies agreed within 0.13 meV per atom in nine of ten, but about one magnetic run in fifty ended in another state."}, "notes": ["A learned potential took the relaxation's first steps, and DFT finished it. No distortion of lower symmetry was looked for, except any that an order of spins or orbitals brings, so the crystal may be unstable against one.", "The values with spin–orbit coupling rest on a further run, with no atom moved and the spins started along c. All the others leave it out.", "The hull is built from a list of measured and predicted phases of these elements, in the same method. Most of those were relaxed by a learned potential and then loosely by DFT, which in a few left the potential's cell as it was.", "In our tests the cohesive energies of 22 transition metals missed by 0.4 eV per atom on average, and a compound carries its elements' errors in proportion.", "The states at the Fermi level are averaged over about 0.1 eV.", "The formation energy is relative to ferromagnetic fcc Ni, fcc Rh, fcc Ir and fcc Pt.", "Our list of phases has no other structure of this formula, so none was compared.", "r²SCAN can give a metal moments that are too large, or that the real one lacks, and can choose the wrong order."], "values": {"formation_energy_eV_per_atom": -0.006, "energy_above_hull_meV_per_atom": 80, "cohesive_energy_eV_per_atom": 5.53, "band_gap_eV": 0.0, "states_at_fermi_level_per_eV_per_atom": 1.22, "unenhanced_sommerfeld_coefficient_mJ_per_K2_per_mol_of_atoms": 2.87, "density_g_per_cm3": 15.84, "volume_Å3_per_atom": 13.56, "magnetic_order": "ferromagnetic", "kind_of_order_is_decided_in_this_method": true, "net_moment_μB_per_formula_unit": 4.14, "formation_energy_with_spin_orbit_eV_per_atom": -0.012, "band_gap_with_spin_orbit_eV": 0.0, "states_at_fermi_level_with_spin_orbit_per_eV_per_atom": 1.17, "dimensions_of_bonding": 3, "is_polar": false, "nearest_neighbours_Å": {"Ni–Ni": 2.57, "Ni–Rh": 2.59, "Rh–Ir": 2.63, "Ir–Pt": 2.65}, "neighbours": {"Ni": "2 Ni at 2.57 Å, 4 Rh (1 at 2.59, 2 at 2.67 and 1 at 2.68 Å), 3 Ir (1 at 2.63 and 2 at 2.67 Å) and 3 Pt (2 at 2.67 and 1 at 2.81 Å) [cuboctahedron]", "Rh": "4 Ni (1 at 2.59, 2 at 2.67 and 1 at 2.68 Å), 2 Ir at 2.63 Å, 5 Pt (1 at 2.66, 2 at 2.68 and 2 at 2.77 Å) and 1 Rh at 2.80 Å [cuboctahedron]", "Ir": "4 Rh at 2.63 Å, 6 Ni (2 at 2.63 and 4 at 2.67 Å) and 2 Pt at 2.65 Å [cuboctahedron]", "Pt": "1 Ir at 2.65 Å, 5 Rh (1 at 2.66, 2 at 2.68 and 2 at 2.77 Å), 3 Ni (2 at 2.67 and 1 at 2.81 Å) and 3 Pt (2 at 2.68 and 1 at 2.78 Å) [cuboctahedron]"}, "shortest_distances_of_other_pairs_Å": {"Ir–Ir": 3.76}, "lowest_mixture_of_other_formulas": [{"formula": "NiPt", "space_group": "P4/mmm", "share_of_atoms": 0.571, "formation_energy_eV_per_atom": -0.132, "structure_is_from": "the Materials Project"}, {"formula": "Rh2Ir", "space_group": "Immm", "share_of_atoms": 0.429, "formation_energy_eV_per_atom": -0.025, "structure_is_from": "Alexandria"}], "energy_above_that_mixture_meV_per_atom": 80}, "structure": {"cell": {"a": 8.473, "b": 3.762, "c": 6.009, "beta": 97.55}, "sites": [["Ni", "4i", 0.2839, 0, 0.8683], ["Rh", "4i", 0.4297, 0, 0.2759], ["Ir", "2a", 0, 0, 0], ["Pt", "4i", 0.1456, 0, 0.4174]], "relaxed_in": "r²SCAN", "before_relaxation": {"source": "a calculated one from the Alexandria database", "space_group": "C2/m", "cell": {"a": 8.459, "b": 3.817, "c": 6.068, "beta": 98.57}, "sites": [["Ni", "4i", 0.2835, 0, 0.8661], ["Rh", "4i", 0.4285, 0, 0.2735], ["Ir", "2a", 0, 0, 0], ["Pt", "4i", 0.1443, 0, 0.4218]]}}, "run_times": {"relaxation_and_ground_state": ["The learned potential PET-OMat, first guess at the structure, which DFT may not use (7 atoms): 9 s on 4 vCPUs (Intel Xeon).", "r²SCAN single point, 2 runs (7 atoms): 9 s (96 k-points, spin-polarised) and 13 s (576 k-points, light settings) on 4 vCPUs (AMD EPYC).", "r²SCAN single point, 30 runs (spin-polarised): from 10 s (7 atoms, 484 k-points, light settings) to 74 s (14 atoms, 288 k-points, light settings) on 16 vCPUs, summing to 14 min.", "r²SCAN relaxation, 4 runs (spin-polarised): from 17 s (7 atoms, 400 k-points, 6 steps) to 26 s (7 atoms, 400 k-points, 5 steps) on 16 vCPUs (AMD EPYC), summing to 92 s.", "r²SCAN single point with band energies (7 atoms, 960 k-points, bands at 614 k-points, spin-polarised): 55 s on 16 vCPUs (Intel Xeon).", "r²SCAN single point with density of states (7 atoms, 240 k-points, 1,920-point k-mesh for the density of states, spin-polarised): 16 s on 16 vCPUs (Intel Xeon).", "r²SCAN+SOC single point with density of states (7 atoms, 240 k-points, 1,920-point k-mesh for the density of states): 61 s on 16 vCPUs (Intel Xeon).", "Together these used 4.7 vCPU-hours."]}}